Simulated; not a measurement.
{"formula": "Mg6ZrO8", "space_group": "Fm-3m", "property": "point defect", "of": {"defect": "Nb on Zr's site"}, "method": {"name": "DD-RSH-CAM supercell at one k-point, with the atoms held where r²SCAN left them after a search in PBEsol, and corrected for its size", "program": "VASP 6.6.1, with our DFT code for the band gap and the permittivities, and pydefect 0.10.1 for the correction", "known_error": "Seventeen donors' levels were 0.19 eV from measured ones on average, but the six deeper than 0.1 eV were 0.4 off and the worst 1.7."}, "notes": ["VASP then ran DD-RSH-CAM on five of the defect's structures and on the perfect cell, with the atoms held. Those are the states that were stable in r²SCAN or might become so, with any other spin that lay lowest in PBEsol but that neither of the two could hold, and the hybrid hasn't tested any other charge. The valence-band top is the perfect cell's highest level, moved by r²SCAN's step from its k-point to the true top, and the gap of 8.1 eV is DD-RSH-CAM's by our DFT code. DD-RSH-CAM's share of exact exchange falls from 100% at short range to 31% at long range, which is the inverse of the crystal's electronic permittivity, and is half way between at 0.3 Å. Where a band edge is made of d levels whose shell isn't full, DD-RSH-CAM's gap can be far too wide: by 1 to 3 eV in the monoxides from MnO to NiO (Liu et al., 2020, J. Phys.: Condens. Matter 32, 015502). In our tests it is 0.7 eV too wide in TiO₂, whose shell is empty, and in LiCoO₂, whose cobalt has no moment, it is 6.5 eV where HSE06 gives 4.2.", "Where Nb has a partly filled d or f shell, its levels are less sure, since its structures and spins come from semilocal functionals, and a hybrid too can misplace such a shell.", "Each charge's spin was chosen at a k-point that splits degenerate levels, and in PBEsol unless another came close there, so a higher one may be the true one. Only the nearest neighbours are listed, so longer bonds may be left out.", "The remaining notes are on the crystal's structure and ground state.", "The gap in r²SCAN is typically 20 to 30% too narrow, by our tests."], "caution": "Some of these results are doubtful; see the notes after them.", "values": {"host_band_gap_eV": 8.13, "stable_charges": [1, 0, -1, -2], "transition_levels": [{"charges": "+1/0", "above_valence_band_eV": 5.23, "below_conduction_band_eV": 2.9}, {"charges": "0/-1", "above_valence_band_eV": 6.6, "below_conduction_band_eV": 1.53}, {"charges": "-1/-2", "above_valence_band_eV": 7.53, "below_conduction_band_eV": 0.6}]}, "structure": {"cell": {"a": 8.577}, "sites": [["Mg", "24d", 0, 0.25, 0.25], ["Zr", "4a", 0, 0, 0], ["O", "8c", 0.25, 0.25, 0.25], ["O", "24e", 0.2404, 0, 0]], "relaxed_in": "r²SCAN", "starting_structure": "a guess, made by putting other elements into a structure that a learned potential had relaxed, and scaling its cell"}, "ground_state": {"method": "r²SCAN", "program": "our DFT code", "energy_above_hull_meV_per_atom": 139, "magnetic_order": "none"}, "notes_on_the_results": {"notes": ["The perfect crystal gains by a distortion that a defect or a carrier set off in another calculation, so it is probably unstable at 0 K, and these numbers are for the undistorted form.", "Charges from +1 to −3 were calculated, in a supercell of 90 atoms whose images lie 10.5 Å apart. There, at one mean-value k-point, away from Γ, VASP relaxed 19 defect structures with PBEsol, and then, with r²SCAN, the best at each charge that the defect held. A relaxation stops, often at its first step in the second functional, once it is predicted to gain under 4 meV more in the first or 8 meV in the second, and that gain is counted. One that runs out of steps may have up to 50 meV left. The size correction (after Kumagai and Oba) uses a static permittivity of 12.2.", "As the Fermi level rises through the gap, the defect's charge goes from +1 to 0, then −1, then −2. (+1/0) lies 5.23 eV above the valence-band top and 2.90 eV below the conduction-band bottom. (0/−1) lies 6.60 eV above the valence-band top and 1.53 eV below the conduction-band bottom. (−1/−2) lies 7.53 eV above the valence-band top and 0.60 eV below the conduction-band bottom.", "Counting from the valence-band top, the study from r²SCAN's energies, in HSE06's gap of 6.2 eV, has (+1/0) at 4.34 eV; (0/−1) at 5.35 eV. That puts (+1/0) 1.88 eV and (0/−1) 0.86 eV below HSE06's conduction-band bottom.", "At a charge of +1, it has 6 O at 2.00 Å, where Zr had 6 O at 2.06 Å. At a charge of 0, with one unpaired electron and 86% of the atoms' spin on one Nb, it has 6 O at 2.00 to 2.08 Å, where Zr had 6 O at 2.06 Å. At a charge of −1, with two unpaired electrons and 91% of the atoms' spin on one Nb, it has 6 O at 2.12 to 2.19 Å, where Zr had 6 O at 2.06 Å. At a charge of −2, with three unpaired electrons and 91% of the atoms' spin on one Nb, it has 6 O at 2.20 Å, where Zr had 6 O at 2.06 Å.", "In DD-RSH-CAM some of the charge is in a band at a charge of −3, so that state is left out.", "In the study in r²SCAN, the last electron at a charge of −2 is bound hardly more deeply, if at all, than one that traps itself in the perfect crystal, which gains 0.56 eV with its self-interaction avoided. So it may belong or pass to the host, and that charge may not be stable."]}, "run_times": {"this_property": ["Our DFT code, r²SCAN DFPT permittivity and Born charges with their ground state (15 atoms, 4×4×4 k-mesh, further k-points of its own for the field's response): 18 s on 4 vCPUs (AMD EPYC).", "Our DFT code, RPA@r²SCAN dielectric matrix at one q-point with its ground state (15 atoms, 4 k-points, 658 empty bands, 150 eV screening cutoff): 7 s on 16 vCPUs (AMD EPYC).", "Our DFT code, DD-RSH-CAM single point (15 atoms, 3×3×3 k-mesh): 10 s on 16 vCPUs (AMD EPYC).", "Our DFT code, DD-RSH-CAM's screened stand-in single point with band energies (15 atoms, 3×3×3 k-mesh, bands at 1 k-point): 15 s on 16 vCPUs (AMD EPYC).", "Our DFT code, r²SCAN single point (15 atoms, 4×4×4 k-mesh): 4 s on 4 vCPUs (AMD EPYC).", "Our DFT code, HSE06 single point with band energies (15 atoms, 3×3×3 k-mesh, bands at 1 k-point): 13 s on 16 vCPUs (AMD EPYC).", "Our DFT code, r²SCAN single point with band energies (15 atoms, 5×5×5 k-mesh, bands at 4 k-points): 6 s on 4 vCPUs (AMD EPYC).", "Our DFT code, r²SCAN DFPT Γ-point phonons, permittivity and Born charges with their ground state (15 atoms, 4×4×4 k-mesh, further k-points of its own for the field's response): 17 s on 16 vCPUs (AMD EPYC).", "pydefect, finite-size charge corrections, 26 runs: 2 to 3 s each on 4 vCPUs (AMD EPYC), summing to 58 s.", "Its runs, timed or not, include those on the perfect crystal, and the semilocal search for the defect's structures."]}}